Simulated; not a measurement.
{"formula": "CsNaHgS2", "space_group": "Cmme", "property": "effective masses", "method": {"name": "r²SCAN+rVV10 without spin–orbit coupling or phonons, as the bare bands' conductivity masses, averaged over each edge's carriers at 300 K", "program": "The DFT code and BoltzTraP2 26.3.1", "known_error": "In our tests against HSE06 with spin–orbit coupling, r²SCAN's mean masses were 8% off for the electrons of 12 semiconductors and 13% off for the holes of nine, which were mostly too light."}, "notes": ["A carrier's mass is the harmonic mean over directions.", "The distance to the next band is the least at one k-point, among the states within 0.1 eV of the edge.", "Coordinates of k are in the reciprocal axes of the conventional cell.", "The remaining notes are on the crystal's structure and ground state.", "The gap in r²SCAN+rVV10 is typically 20 to 30% too narrow, by our tests."], "structure": {"cell": {"a": 6.49, "b": 14.624, "c": 6.222}, "sites": [["Cs", "4g", 0, 0.25, 0.2603], ["Na", "4a", 0.25, 0, 0], ["Hg", "4d", 0, 0, 0.5], ["S", "8m", 0, 0.1145, 0.76]], "relaxed_in": "r²SCAN+rVV10", "starting_structure": "a calculated one from the Alexandria database"}, "values": {"electron_mass_mₑ": 0.51, "electron_masses_by_direction_mₑ": {"along b": 0.37, "along c": 0.59, "along a": 0.69}, "electron_density_of_states_mass_mₑ": 0.51, "effective_density_of_conduction_states_at_300_K_per_cm3": 9.2e+18, "conduction_bottom_at": "Γ", "distance_to_the_next_conduction_band_eV": 0.25, "hole_mass_mₑ": 1.8, "hole_masses_by_direction_mₑ": {"along b": 0.99, "along c": 1.7, "along a": 30}, "hole_density_of_states_mass_mₑ": 3.8, "effective_density_of_valence_states_at_300_K_per_cm3": 1.9e+20, "valence_top_at": "zone-boundary point k = (0, 0, 0.5)", "distance_to_the_next_valence_band_eV": 0.06}, "ground_state": {"method": "r²SCAN+rVV10", "program": "dft", "energy_above_hull_meV_per_atom": 0, "magnetic_order": "none"}, "run_times": {"this_property": ["r²SCAN+rVV10 single point with band energies (10 atoms, 36 k-points, bands at 42 k-points): 17 s on 4 vCPUs (Intel Xeon).", "r²SCAN+rVV10 single point with band energies, 5 runs (10 atoms, 36 k-points): from 8 s (bands at 320 k-points) to 17 s (bands at 250 k-points) on 16 vCPUs, summing to 62 s.", "BoltzTraP2, band interpolation and Boltzmann transport (10 atoms, 6 bands, 570 irreducible k-points): 13 s on 4 vCPUs (AMD EPYC).", "Together these used 19 vCPU-minutes."]}}